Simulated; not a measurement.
{"formula": "C28H16Cu2FeN12", "space_group": "P-1", "property": "point defect", "of": {"defect": "O on N's site", "site": ["N", "2i", 0.1988, 0.7872, 0.0223]}, "method": {"name": "HSE06 supercell at one k-point, with the atoms held where r²SCAN+rVV10 left them after a search in PBEsol, and corrected for its size", "program": "VASP 6.6.1, with our DFT code for the band gap and the permittivities, and pydefect 0.10.1 for the correction"}, "notes": ["Charges from +1 to −1 were calculated, in a supercell of 118 atoms whose images lie 9.3 Å apart. There, at one mean-value k-point, away from Γ, VASP relaxed twelve defect structures with PBEsol, and then, with r²SCAN+rVV10, the best at each charge that the defect held. A relaxation stops, often at its first step in the second functional, once it is predicted to gain under 4 meV more in the first or 8 meV in the second, and that gain is counted. One that runs out of steps may have up to 50 meV left. The size correction (after Kumagai and Oba) uses a static permittivity of 3.6 to 4.7 by axis. Of three sites it is on the one that is lowest at a charge of +1, by 0.78 and 2.08 eV in PBEsol. Its other charges were started only there, and on another site its levels may differ. Of the six sites that N has, only three were calculated.", "Only the nearest neighbours are listed, so longer bonds may be left out.", "HSE06 may make the gap of a non-magnetic compound of Fe far too wide, as it does pyrite's by over 1 eV, so levels may lie nearer one edge or both than is given.", "The remaining notes are on the crystal's structure and ground state.", "The gap in r²SCAN+rVV10 is typically 20 to 30% too narrow, by our tests."], "caution": "Some of these results are doubtful; see the notes after them.", "values": {"host_band_gap_eV": 2.72, "stable_charges": [1, 0], "transition_levels": [{"charges": "+1/0", "above_valence_band_eV": 1.91, "below_conduction_band_eV": 0.81}]}, "structure": {"cell": {"a": 6.69, "b": 7.605, "c": 13.37, "alpha": 75.41, "beta": 84.65, "gamma": 80.38}, "sites": [["Fe", "1a", 0, 0, 0], ["Cu", "2i", 0.4348, 0.398, 0.082], ["C", "2i", 0.0087, 0.8386, 0.2177], ["C", "2i", 0.0361, 0.6034, 0.7638], ["C", "2i", 0.0604, 0.2433, 0.6825], ["C", "2i", 0.0617, 0.7098, 0.6646], ["C", "2i", 0.0892, 0.6588, 0.3881], ["C", "2i", 0.1902, 0.5702, 0.8314], ["C", "2i", 0.2449, 0.7796, 0.6368], ["C", "2i", 0.2688, 0.242, 0.6592], ["C", "2i", 0.2742, 0.8943, 0.5364], ["C", "2i", 0.275, 0.2205, 0.0748], ["C", "2i", 0.3149, 0.651, 0.0364], ["C", "2i", 0.3172, 0.0879, 0.8375], ["C", "2i", 0.3939, 0.7401, 0.7091], ["C", "2i", 0.3969, 0.1599, 0.7389], ["N", "2i", 0.1166, 0.0879, 0.8591], ["N", "2i", 0.1721, 0.1294, 0.0511], ["N", "2i", 0.1988, 0.7872, 0.0223], ["N", "2i", 0.2175, 0.5731, 0.4399], ["N", "2i", 0.2918, 0.9892, 0.4547], ["N", "2i", 0.3662, 0.6381, 0.8052], ["H", "2i", 0.0557, 0.259, 0.3902], ["H", "2i", 0.1034, 0.4526, 0.2094], ["H", "2i", 0.1686, 0.8395, 0.1974], ["H", "2i", 0.1736, 0.4882, 0.9099], ["H", "2i", 0.3256, 0.3065, 0.5825], ["H", "2i", 0.4137, 0.0283, 0.9017], ["H", "2i", 0.4405, 0.8478, 0.2754], ["H", "2i", 0.4641, 0.2055, 0.3108]], "relaxed_in": "r²SCAN+rVV10", "starting_structure": "a measured one from the Crystallography Open Database"}, "ground_state": {"method": "r²SCAN+rVV10", "program": "our DFT code", "energy_above_hull_meV_per_atom": 283, "magnetic_order": "none"}, "notes_on_the_results": {"notes": ["VASP then ran HSE06 on two of the defect's structures and on the perfect cell, with the atoms held. Those are the states that were stable in r²SCAN or might become so, and the hybrid hasn't tested any other charge. The valence-band top is the perfect cell's highest level, moved by r²SCAN's step from its k-point to the true top, and the gap of 2.7 eV is HSE06's by our DFT code.", "As the Fermi level rises through the gap, the defect's charge goes from +1 to 0. (+1/0) lies 1.91 eV above the valence-band top and 0.81 eV below the conduction-band bottom. No negative state was found to be stable in the gap.", "Counting from the valence-band top, the study from r²SCAN+rVV10's energies, in the same gap, has (+1/0) at 1.72 eV.", "At a charge of +1, it has 1 C at 1.17 Å, where N had 1 C at 1.17 Å. At a charge of 0, with one unpaired electron and 48% of the atoms' spin on one C and one O, it has 1 C at 1.20 Å, where N had 1 C at 1.17 Å.", "At a charge of +1, HSE06 leaves a force of 1.9 eV/Å, net of any in the perfect cell, on an atom, so that state might gain up to some tenths of an eV by relaxing.", "At a charge of −1 the extra electrons spread widely from each of the search's usual starting structures that settled in PBEsol, whose conduction band lies too low. A DX centre isn't ruled out.", "The remaining notes are on the crystal's structure and ground state.", "Its volume ends 6% smaller than in the measured structure from which it began. The calculation leaves out thermal and zero-point expansion."], "on_the_method": {"known_error": "Twenty donors' levels were 0.13 eV from measured ones on average, but the eight deeper than 0.1 eV were 0.3 off and the worst 1.2."}}, "run_times": {"this_property": ["Our DFT code, r²SCAN single point, 2 runs (59 atoms): 10 s (18 k-points) and 24 s (80 k-points) on 16 vCPUs (AMD EPYC).", "Our DFT code, r²SCAN single point with band energies, 4 runs (59 atoms): from 16 s (18 k-points, bands at 15 k-points) to 33 s (18 k-points, bands at 88 k-points) on 16 vCPUs (AMD EPYC), summing to 95 s.", "Our DFT code, HSE06 single point with band energies (59 atoms, 18 k-points, bands at 6 k-points): 7.2 min on 32 vCPUs (AMD EPYC).", "Our DFT code, r²SCAN DFPT Γ-point phonons, permittivity and Born charges with their ground state (59 atoms, 40 k-points, further k-points of its own for the field's response): 7.5 min on 16 vCPUs (Intel Xeon).", "pydefect, finite-size charge corrections, 12 runs: 2 to 3 s each on 4 vCPUs (AMD EPYC), summing to 34 s.", "Its runs, timed or not, include those on the perfect crystal, and the semilocal search for the defect's structures."]}}